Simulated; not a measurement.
{"formula": "Ba4AgP", "space_group": "P4/mmm", "property": "relaxed structure and formation energy", "method": {"name": "r²SCAN", "program": "dft", "known_error": "On alloys and other crystals with few anions or none in our tests, it missed measured formation enthalpies by 0.05 eV per atom and volumes by 1.5% on average. Its competing phases and elements may have used any of our builds. Put on one zero, their energies agreed within 0.13 meV per atom in nine of ten, but about one magnetic run in fifty ended in another state."}, "notes": ["A learned potential took the relaxation's first steps, and DFT finished it. No distortion of lower symmetry was looked for, except any that an order of spins or orbitals brings, so the crystal may be unstable against one.", "The hull is built from a list of measured and predicted phases of these elements, in the same method. Most of those were relaxed by a learned potential and then loosely by DFT, which in a few left the potential's cell as it was.", "In our tests the cohesive energies of 22 transition metals missed by 0.4 eV per atom on average, and a compound carries its elements' errors in proportion.", "The states at the Fermi level are averaged over about 0.1 eV.", "The formation energy is relative to bcc Ba, fcc Ag and black P (measured enthalpies usually start from red P or else from white P, which lies higher).", "Our list of phases has no other structure of this formula, so none was compared.", "r²SCAN can give a metal moments that are too large, or that the real one lacks, and can choose the wrong order."], "structure": {"cell": {"a": 5.561, "c": 8.01}, "sites": [["Ba", "4i", 0, 0.5, 0.2664], ["Ag", "1a", 0, 0, 0], ["P", "1d", 0.5, 0.5, 0.5]], "relaxed_in": "r²SCAN", "before_relaxation": {"source": "a calculated one from the Alexandria database", "space_group": "P4/mmm", "cell": {"a": 5.599, "c": 8.061}, "sites": [["Ba", "4i", 0, 0.5, 0.2676], ["Ag", "1a", 0, 0, 0], ["P", "1d", 0.5, 0.5, 0.5]]}}, "values": {"formation_energy_eV_per_atom": -0.547, "energy_above_hull_meV_per_atom": 61, "cohesive_energy_eV_per_atom": 2.95, "band_gap_eV": 0.0, "states_at_fermi_level_per_eV_per_atom": 0.56, "unenhanced_sommerfeld_coefficient_mJ_per_K2_per_mol_of_atoms": 1.32, "density_g_per_cm3": 4.61, "volume_Å3_per_atom": 41.28, "magnetic_order": "ferrimagnetic", "kind_of_order_is_decided_in_this_method": true, "net_moment_μB_per_formula_unit": 0.02, "dimensions_of_bonding": 3, "is_polar": false, "nearest_neighbours_Å": {"Ba–P": 3.35, "Ba–Ag": 3.5}, "neighbours": {"Ba": "2 P at 3.35 Å and 2 Ag at 3.50 Å", "Ag": "8 Ba at 3.50 Å [cube]", "P": "8 Ba at 3.35 Å [PBa₈ cube]"}, "shortest_distances_of_other_pairs_Å": {"Ba–Ba": 3.74}, "lowest_mixture_of_other_formulas": [{"formula": "Ba5P3", "space_group": "P6_3/mcm", "share_of_atoms": 0.444, "formation_energy_eV_per_atom": -1.168, "structure_is_by_analogy": true}, {"formula": "BaAg", "space_group": "Pnma", "share_of_atoms": 0.333, "formation_energy_eV_per_atom": -0.267, "structure_is_from": "the Materials Project"}, {"formula": "Ba", "share_of_atoms": 0.222}], "energy_above_that_mixture_meV_per_atom": 61}, "run_times": {"relaxation_and_ground_state": ["The learned potential PET-MAD, first guess at the structure, which DFT may not use (6 atoms): 11 s on 4 vCPUs (AMD EPYC).", "r²SCAN single point, 10 runs: from 5 s (6 atoms, 150 k-points, light settings) to 59 s (6 atoms, 150 k-points, spin-polarised, light settings) on 4 vCPUs, summing to 5.2 min.", "r²SCAN relaxation, 4 runs (6 atoms): from 7 s (384 k-points, 4 steps) to 42 s (384 k-points, spin-polarised, 4 steps) on 16 vCPUs, summing to 75 s.", "r²SCAN relaxation (6 atoms, 150 k-points, 4 steps): 11 s on 4 vCPUs (AMD EPYC).", "r²SCAN single point with band energies (6 atoms, 384 k-points, bands at 108 k-points, spin-polarised): 14 s on 16 vCPUs (AMD EPYC).", "Together these used 46 vCPU-minutes."]}}